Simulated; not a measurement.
{"formula": "CaSc2AlO", "space_group": "P4/mmm", "property": "relaxed structure and formation energy", "method": {"name": "r²SCAN", "program": "dft", "known_error": "On compounds other than oxides and halides in our tests, it missed measured formation enthalpies by 0.06 eV per atom and volumes by 1.6% on average. Its competing phases and elements may have used any of our builds. Put on one zero, their energies agreed within 0.13 meV per atom in nine of ten, but about one magnetic run in fifty ended in another state."}, "notes": ["A learned potential took the relaxation's first steps, and DFT finished it. No distortion of lower symmetry was looked for, except any that an order of spins or orbitals brings, so the crystal may be unstable against one.", "The hull is built from a list of measured and predicted phases of these elements, in the same method. Most of those were relaxed by a learned potential and then loosely by DFT, which in a few left the potential's cell as it was.", "In our tests the cohesive energies of 22 transition metals missed by 0.4 eV per atom on average, and a compound carries its elements' errors in proportion.", "The states at the Fermi level are averaged over about 0.1 eV.", "The formation energy is relative to fcc Ca, hcp Sc (ferromagnetic in r²SCAN, unlike the real metal; the moments lower that metal by about 40 meV per Sc atom), fcc Al and O₂ molecules.", "Our list of phases has no other structure of this formula, so none was compared."], "structure": {"cell": {"a": 4.441, "c": 4.639}, "sites": [["Ca", "1a", 0, 0, 0], ["Sc", "2e", 0, 0.5, 0.5], ["Al", "1c", 0.5, 0.5, 0], ["O", "1b", 0, 0, 0.5]], "relaxed_in": "r²SCAN", "before_relaxation": {"source": "a calculated one from the Alexandria database", "space_group": "P4/mmm", "cell": {"a": 4.458, "c": 4.679}, "sites": [["Ca", "1a", 0, 0, 0], ["Sc", "2e", 0, 0.5, 0.5], ["Al", "1c", 0.5, 0.5, 0], ["O", "1b", 0, 0, 0.5]]}}, "values": {"formation_energy_eV_per_atom": -1.443, "energy_above_hull_meV_per_atom": 79, "cohesive_energy_eV_per_atom": 4.76, "band_gap_eV": 0.0, "states_at_fermi_level_per_eV_per_atom": 0.49, "unenhanced_sommerfeld_coefficient_mJ_per_K2_per_mol_of_atoms": 1.16, "density_g_per_cm3": 3.14, "volume_Å3_per_atom": 18.3, "magnetic_order": "none", "dimensions_of_bonding": 3, "is_polar": false, "nearest_neighbours_Å": {"Sc–O": 2.22, "Ca–O": 2.32, "Ca–Al": 3.14}, "neighbours": {"Ca": "2 O at 2.32 Å (180° apart) and 4 Al at 3.14 Å", "Sc": "2 O at 2.22 Å (180° apart), 4 Sc at 3.14 Å, 4 Ca at 3.21 Å and 4 Al at 3.21 Å", "Al": "4 Ca at 3.14 Å and 8 Sc at 3.21 Å [cuboctahedron]", "O": "4 Sc at 2.22 Å and 2 Ca at 2.32 Å [OSc₄Ca₂ octahedron]"}, "lowest_mixture_of_other_formulas": [{"formula": "Sc3AlO", "space_group": "Pm-3m", "share_of_atoms": 0.5, "formation_energy_eV_per_atom": -1.565, "structure_is_from": "OQMD"}, {"formula": "CaO", "space_group": "Fm-3m", "share_of_atoms": 0.2, "formation_energy_eV_per_atom": -3.219, "structure_is_from": "the Materials Project"}, {"formula": "ScAl", "space_group": "Pbam", "share_of_atoms": 0.2, "formation_energy_eV_per_atom": -0.479, "structure_is_from": "OQMD"}, {"formula": "Ca", "share_of_atoms": 0.1}], "energy_above_that_mixture_meV_per_atom": 79}, "notes_on_the_results": {"notes": ["No lower state came from starting with parallel or opposed spins."]}, "run_times": {"relaxation_and_ground_state": ["The learned potential PET-MAD, first guess at the structure, which DFT may not use (5 atoms): 14 s on 4 vCPUs (AMD EPYC).", "r²SCAN single point, 13 runs: from 4 s (5 atoms, 392 k-points, light settings) to 14 s (10 atoms, 196 k-points, spin-polarised, light settings) on 4 vCPUs, summing to 2.0 min.", "r²SCAN relaxation (5 atoms, 392 k-points, 4 steps): 10 s on 4 vCPUs (Intel Xeon).", "r²SCAN single point with band energies (5 atoms, 490 k-points, bands at 228 k-points): 10 s on 4 vCPUs (AMD EPYC).", "Together these used 10 vCPU-minutes."]}}